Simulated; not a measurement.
{"formula": "Mn3Ge", "space_group": "I4/mmm", "property": "phonon spectrum", "method": {"name": "harmonic phonons by finite displacements in r²SCAN", "program": "The DFT code for the forces and phonopy 4.13 for the interpolation, with our own scripts for the force constants and sums", "known_error": "In our tests on crystals that r²SCAN makes magnetic metals, the highest optical frequency at Γ, without any longitudinal shift, was typically 4% from the measured one and at worst 19% (12 crystals), but it gave a stable ferromagnet (hcp Co) a large imaginary mode in two programs."}, "notes": ["The force constants are from frozen waves at 10 distinct wavevectors, on a superlattice that is at least 10 Å across.", "The electrons are smeared by 0.15 eV, which weakens any anomaly that comes from the Fermi surface.", "The sums over the modes are given whether or not the crystal survives to each temperature, and leave out anharmonicity, thermal expansion, the electrons' part and the spins' part.", "The forces are those of its calculated ferrimagnetic order at 0 K.", "The k-points can move a metal's low modes far: in our tests a denser mesh raised one by half in one metal, and made a large imaginary one real in another.", "An instability that the Fermi surface causes between the calculated wavevectors could be missed, as could a weak one to a uniform strain.", "The Debye temperature is that of a Debye spectrum with the same mean frequency, and can lie far from the usual one, which rests on the sound waves.", "The dispersion's lines are in the reciprocal axes of the conventional cell, and run from Γ up to the wave that doubles the primitive cell. A point with * is interpolated, which is least sure for the lowest branches, and can make a real mode imaginary.", "Wavevectors q are in the reciprocal axes of the conventional cell.", "The remaining notes are on the crystal's structure and ground state.", "r²SCAN can give a metal moments that are too large, or that the real one lacks, and can choose the wrong order.", "r²SCAN's large moments on Mn made several metals' volumes over 5% too large in our tests."], "values": {"has_imaginary_modes": false, "highest_frequency_cm-1": 296, "optical_frequencies_at_gamma_cm-1": [188, 199, 199, 205, 241, 241, 264, 264, 277], "frequencies_at_zone_boundary_cm-1": {"q = (1/2, 0, 1/2)": [129, 133, 165, 179, 179, 194, 231, 231, 245, 249, 254, 262], "q = (1/2, 1/2, 0)": [136, 137, 138, 157, 164, 166, 187, 219, 240, 242, 279, 293], "q = (0, 0, 1)": [141, 141, 152, 152, 167, 198, 200, 211, 226, 226, 296, 296]}, "dispersion_cm-1": {"(ζ, 0, 0)": {"ζ = 0": [0, 0, 0, 188, 199, 199, 205, 241, 241, 264, 264, 277], "ζ = 1/4*": [80, 91, 109, 174, 176, 212, 215, 232, 254, 256, 264, 269], "ζ = 1/2": [140, 140, 157, 161, 197, 200, 223, 233, 240, 252, 259, 260], "ζ = 3/4*": [130, 139, 158, 178, 181, 205, 208, 216, 225, 237, 274, 287], "ζ = 1": [141, 141, 152, 152, 167, 198, 200, 211, 226, 226, 296, 296]}, "(ζ, ζ, 0)": {"ζ = 0": [0, 0, 0, 188, 199, 199, 205, 241, 241, 264, 264, 277], "ζ = 1/8*": [42, 57, 91, 179, 188, 198, 214, 233, 255, 259, 265, 273], "ζ = 1/4": [82, 110, 160, 160, 170, 188, 198, 235, 248, 260, 269, 274], "ζ = 3/8*": [118, 143, 155, 159, 160, 176, 192, 214, 239, 255, 275, 288], "ζ = 1/2": [136, 137, 138, 157, 164, 166, 187, 219, 240, 242, 279, 293]}, "(0, 0, ζ)": {"ζ = 0": [0, 0, 0, 188, 199, 199, 205, 241, 241, 264, 264, 277], "ζ = 1/4*": [40, 40, 52, 184, 195, 195, 201, 236, 236, 270, 272, 272], "ζ = 1/2": [80, 80, 102, 181, 185, 185, 198, 230, 230, 250, 284, 284], "ζ = 3/4*": [116, 116, 145, 169, 169, 186, 205, 225, 227, 227, 293, 293], "ζ = 1": [141, 141, 152, 152, 167, 198, 200, 211, 226, 226, 296, 296]}}, "density_of_states": {"bin_width_cm-1": 20, "percent_of_modes": [0, 0, 0, 1, 2, 3, 8, 11, 13, 13, 10, 10, 10, 16, 3]}, "mean_frequency_cm-1": 199, "mean_frequency_by_element_cm-1": {"Mn": 206, "Ge": 179}, "debye_temperature_of_the_mean_frequency_K": 382, "widest_gap_cm-1": 0, "zero_point_energy_meV_per_atom": 37.0, "vibrational_free_energy_meV_per_atom": {"50 K": 37, "100 K": 35, "200 K": 21, "298 K": -3, "600 K": -120, "1000 K": -334}, "vibrational_entropy_J_per_K_mol_atoms": {"50 K": 1.3, "100 K": 7.1, "200 K": 19.2, "298 K": 28.1, "600 K": 44.8, "1000 K": 57.3}, "isochoric_heat_capacity_J_per_K_mol_atoms": {"50 K": 3.9, "100 K": 13.3, "200 K": 20.9, "298 K": 23.0, "600 K": 24.4, "1000 K": 24.8}, "isochoric_specific_heat_at_298_K_J_per_g_K": 0.388, "mean_on_site_force_constant_N_per_m": {"Mn": 146, "Ge": 149}, "rms_displacement_along_one_axis_at_298_K_Å": {"Mn": 0.069, "Ge": 0.068}, "rms_displacement_along_one_axis_at_0_K_Å": {"Mn": 0.041, "Ge": 0.038}, "rms_displacement_by_axis_at_298_K_Å": {"Mn": {"c": 0.071, "perpendicular to c": 0.067}, "Ge": {"c": 0.071, "perpendicular to c": 0.067}}}, "structure": {"cell": {"a": 3.754, "c": 7.286}, "sites": [["Mn", "2a", 0, 0, 0], ["Mn", "4d", 0, 0.5, 0.25], ["Ge", "2b", 0, 0, 0.5]], "relaxed_in": "r²SCAN", "starting_structure": "a calculated one from the Open Quantum Materials Database"}, "ground_state": {"method": "r²SCAN", "program": "dft", "energy_above_hull_meV_per_atom": 0, "magnetic_order": "ferrimagnetic"}, "notes_on_the_results": {"notes": ["The zone's boundary is listed only where a wave doubles the cell. The softest mode there has 62% of its kinetic energy on Ge and 38% on Mn. Ge moves furthest.", "The spectrum has no gap wider than 6 cm⁻¹."]}, "run_times": {"this_property": ["r²SCAN single point, 30 runs (spin-polarised): from 40 s (4 atoms, 3,072 k-points) to 3.9 min (16 atoms, 768 k-points) on 16 vCPUs, summing to 62 min.", "phonopy, phonon spectrum and thermal properties from given force constants (4 atoms): 2 s on 4 vCPUs (AMD EPYC).", "phonopy, phonon density of states from given force constants (4 atoms): 2 s on 4 vCPUs (AMD EPYC).", "phonopy, phonon dispersion from given force constants (4 atoms): 2 s on 4 vCPUs (AMD EPYC).", "Together these used 16 vCPU-hours."]}}